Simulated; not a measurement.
{"formula": "RuGa2", "space_group": "Fddd", "property": "relaxed structure and ground state", "method": {"name": "r²SCAN0", "program": "dft", "in_general": "The crystal is relaxed with density functional theory in a plane-wave PAW code, using r²SCAN0, a hybrid of r²SCAN with a quarter of exact exchange, with spin. DFT starts from a learned potential's guess (PET-MAD or PET-OMat) where that lies near the starting structure, and from the starting structure too where the guess goes far. A few collinear magnetic orders are tried wherever a moment survives, and the relaxation keeps the starting symmetry unless such an order lowers it. All this is at 0 K, for perfectly ordered crystals, without zero-point energy, spin–orbit coupling, a Hubbard U or long-range dispersion forces. Here r²SCAN relaxes each crystal first and searches its magnetic orders. r²SCAN0 then relaxes it again on a coarser k-mesh, and its energy is corrected to the usual mesh by the change that r²SCAN shows between the two. In HSE06, where we tested it, that leaves an error of about 2 meV per atom in an insulator, and up to 20 in a metal. Where both functionals give a crystal no moments and a gap of over 0.15 eV, and r²SCAN shows that the coarser mesh displaces its structure, that is corrected in the same way.", "caveats": ["Here k is in the reciprocal axes of the conventional cell. r²SCAN0 is meant for wide gaps. In our tests, those that it put under 5 eV were 0.8 eV too wide on average."]}, "structure": {"origin_choice": 2, "cell": {"a": 4.69, "b": 8.113, "c": 8.633}, "sites": [["Ru", "8a", 0.125, 0.125, 0.125], ["Ga", "16f", 0.125, 0.455, 0.125]], "relaxed_in": "r²SCAN0", "starting_structure": "a calculated one from the Materials Project", "before_relaxation": {"space_group": "Fddd", "origin_choice": 2, "cell": {"a": 4.727, "b": 8.189, "c": 8.69}, "sites": [["Ru", "8a", 0.125, 0.125, 0.125], ["Ga", "16f", 0.125, 0.4559, 0.125]]}}, "values": {"volume_Å3_per_atom": 13.69, "density_g_per_cm3": 9.73, "formation_energy_eV_per_atom": -0.634, "band_gap_eV": 1.34, "least_direct_gap_eV": 2.34, "magnetic_order": "none"}, "notes_on_the_results": {"notes": ["Relaxed RuGa₂: space group Fddd, 6 atoms in the primitive cell, 13.69 Å³ per atom, 9.73 g/cm³", "Neighbours: Ru has 10 Ga (4 at 2.54, 2 at 2.68 and 4 at 2.72 Å) and 4 Ru at 3.19 Å. Ga has 5 Ru (2 at 2.54, 1 at 2.68 and 2 at 2.72 Å) and 5 Ga (2 at 2.56, 2 at 2.68 and 1 at 2.76 Å).", "Formation energy: −0.634 eV per atom, from hcp Ru (space group P6_3/mmc) and α-Ga (space group Cmce).", "Magnetism: no moments. No lower state with moments came from a search in r²SCAN, or from a start with high spins in r²SCAN0.", "r²SCAN had relaxed the crystal to 14.00 Å³ per atom.", "Band gap (r²SCAN0): 1.34 eV, indirect, from Γ to a point near k = (0.67, 0, 0). The least direct gap is 2.34 eV, at a point near k = (0.13, 0.74, 0.74). On this structure r²SCAN's gap is 0.25 eV, and its least direct gap is 1.19 eV. Here k is in the reciprocal axes of the conventional cell. r²SCAN0 is meant for wide gaps. In our tests, those that it put under 5 eV were 0.8 eV too wide on average."]}, "run_times": {"this_calculation": ["r²SCAN single point, 6 runs (6 atoms): from 3 s (5×5×5 k-mesh) to 8 s (8×8×8 k-mesh) on 4 vCPUs (AMD EPYC), summing to 35 s.", "r²SCAN relaxation (6 atoms, 6×6×6 k-mesh, 6 steps): 10 s on 4 vCPUs (AMD EPYC).", "r²SCAN0 single point, 3 runs (6 atoms): from 9 s (5×5×5 k-mesh) to 59 s (5×5×5 k-mesh, spin-polarised) on 16 vCPUs, summing to 82 s.", "r²SCAN0 single point (6 atoms, 5×5×5 k-mesh, spin-polarised): 46 s on 16 vCPUs (AMD EPYC).", "r²SCAN0 relaxation (6 atoms, 5×5×5 k-mesh, 5 steps): 25 s on 16 vCPUs (AMD EPYC).", "r²SCAN single point with band energies, 3 runs (6 atoms, 256 k-points): from 4 s (bands at 30 k-points) to 9 s (bands at 259 k-points) on 4 vCPUs (AMD EPYC), summing to 18 s.", "r²SCAN0 single point with band energies (6 atoms, 6×6×6 k-mesh, bands at 4 k-points): 27 s on 16 vCPUs (AMD EPYC).", "Together these used 52 vCPU-minutes."]}}